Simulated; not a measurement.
{"formula": "RbCuMoBr6", "space_group": "C2", "property": "magnetic ground state among collinear orders", "method": {"name": "r²SCAN+U+rVV10 (U = 2.7 eV on Mo)", "program": "dft", "known_error": "On oxides and halides with a U in our tests, it told rightly whether a magnet has a net moment or is an antiferromagnet in 158 of 184, missed measured ordered moments by 0.3 μB on average, and gave an order to 10 of 11 that really have none. Its competing phases and elements may have used any of our builds. Put on one zero, their energies agreed within 0.13 meV per atom in nine of ten, but about one magnetic run in fifty ended in another state."}, "notes": ["The moments are spins alone, and a site's is that within a sphere whose radius is about 0.4 of its atom's shortest bond. That holds only a third to three quarters of a 4d or 5d ion's spin.", "A label such as Br1 counts that element's sites, in the structure's order.", "r²SCAN binds monovalent Cu in halides too weakly against divalent Cu and the metal, by 0.3 to 0.5 eV for each Cu atom in our tests against measurement. So it makes the real CuCl, CuBr and CuI unstable, and halides with less Cu too stable."], "caution": "Some of these results are doubtful; see the notes after them.", "structure": {"cell": {"a": 6.898, "b": 11.205, "c": 7.63, "beta": 93.26}, "sites": [["Rb", "2a", 0, 0, 0], ["Cu", "2b", 0, 0.6882, 0.5], ["Mo", "2b", 0, 0.3505, 0.5], ["Br", "4c", 0.1341, 0.5299, 0.6949], ["Br", "4c", 0.1724, 0.2035, 0.719], ["Br", "4c", 0.1826, 0.8412, 0.6732]], "relaxed_in": "r²SCAN+U+rVV10 (U = 2.7 eV on Mo)", "starting_structure": "a calculated one from the Alexandria database"}, "values": {"magnetic_order": "antiferromagnetic", "kind_of_order_is_decided_in_this_method": false, "net_moment_μB_per_formula_unit": 0.0, "site_moments_μB": {"Cu": [0.51, -0.51], "Mo": [2.26, -2.26], "Br1": [0.07, -0.07], "Br3": [0.09, -0.09]}, "list_of_orders": [{"order": "spins opposed in 2/3 of the Cu–Mo pairs at 3.85 Å and half of the Cu–Cu pairs at 7.64 Å", "energy_meV_per_magnetic_atom": -28}, {"order": "the ground state's order (spins opposed in 2/3 of the Cu–Mo pairs at 3.85 Å and all of the Cu–Cu pairs at 7.64 Å)", "energy_meV_per_magnetic_atom": -26}, {"order": "spins opposed in 2/3 of the Cu–Mo pairs at 3.85 Å and none of the Cu–Cu pairs at 7.64 Å", "energy_meV_per_magnetic_atom": -26}, {"order": "Cu opposed to Mo (spins opposed in all of the Cu–Mo pairs at 3.85 Å and none of the Cu–Cu pairs at 7.64 Å)", "energy_meV_per_magnetic_atom": -26}, {"order": "parallel spins", "energy_meV_per_magnetic_atom": 0}]}, "ground_state": {"method": "r²SCAN+U+rVV10", "program": "dft", "energy_above_hull_meV_per_atom": 58}, "notes_on_the_results": {"notes": ["By their coarse meshes of k-points, the list's energies can be several meV off.", "The crystal's relaxation began in space group P312 with 9 atoms in the primitive cell, and didn't keep that symmetry.", "The magnetic order is undecided, since the states that were compared may fill their orbitals differently. The values are for the one that ends lowest. Spins are parallel out to 3.78 Å, and opposed in all of the Cu–Mo pairs at 3.90 Å.", "This is the lowest state found from 13 collinear starts. The list's distances and energies, per Cu or Mo atom, are from rougher runs with fewer k-points, on the structure to which parallel spins first relaxed. With the two compared states relaxed and with the full k-points, this state lies 25 meV per Cu or Mo atom below parallel spins. The order that is lowest in the list was relaxed too, and ended clearly higher. The list leaves out further states, from −24 up. In the list, the state at 0 is a metal.", "The starting structure's symmetry leaves electrons in a partly filled degenerate level, which this order's lower symmetry splits. Parallel spins weren't found with it split alike, so the difference between the two isn't a coupling of spins alone.", "The gap in r²SCAN+U+rVV10 may be too narrow, but a U on Mo or W can also open a gap in a crystal that is really a metal."]}}